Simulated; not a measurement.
{"formula": "Y2Ru2Si", "space_group": "C2/c", "property": "Mössbauer parameters", "of": {"nucleus": "99Ru"}, "method": {"name": "r²SCAN", "program": "dft", "known_error": "In our tests its isomer shifts missed 11 measured ones by 0.06 mm/s on average, of a range of 1.9."}, "notes": ["The parameters are for atoms at rest. Velocities are for the γ ray of 89.4 keV. The coupling is eQVzz, for the excited level's tabulated quadrupole moment Q of +231 mb (Stone, IAEA, INDC(NDS)-0833, 2021).", "The isomer shift is against Ru metal, from the density at the nucleus by a straight line that is fitted to the measured shifts of 11 sites. Four of those are complex ions, which we calculated in salts of our own choice. We haven't compared this nucleus's calculated couplings with measured ones."], "values": {"sites": {"Ru": {"isomer_shift_mm_per_s": 0.04, "quadrupole_coupling_mm_per_s": -1.03, "Vzz_1e21_V_per_m2": -13.3, "asymmetry": 0.53, "Vzz_axis": "towards a neighbouring Ru"}}}, "structure": {"cell": {"a": 10.137, "b": 5.451, "c": 7.277, "beta": 102.56}, "sites": [["Y", "8f", 0.1419, 0.1426, 0.1418], ["Ru", "8f", 0.1325, 0.3552, 0.5134], ["Si", "4e", 0, 0.5946, 0.25]], "relaxed_in": "r²SCAN", "starting_structure": "a calculated one from the Alexandria database"}, "ground_state": {"method": "r²SCAN", "program": "dft", "energy_above_hull_meV_per_atom": 43, "magnetic_order": "none"}, "notes_on_the_results": {"notes": ["By Löwdin's projections, Ru's d orbitals hold 7.58 electrons, and dxy + dx²−y² − (dxz + dyz)/2 − dz² is +0.19, with z along the axis of Vzz. These counts move charge from anions to cations, so they compare only between sites with like neighbours, and to about 0.03 electron. A positive imbalance makes Vzz more positive, but uneven p orbitals, which aren't counted, often outweigh it."]}, "run_times": {"this_property": ["r²SCAN single point with electric field gradients, 2 runs (10 atoms): 18 s (960 k-points) and 22 s (2,160 k-points) on 16 vCPUs (AMD EPYC).", "r²SCAN single point (10 atoms, 480 k-points): 10 s on 16 vCPUs (AMD EPYC).", "Together these used 13 vCPU-minutes."]}}